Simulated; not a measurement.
{"material": "amorphous SiO₂/largely crystalline HfO₂ with an oxide layer of Eu, at 3.6×10¹⁴ cations/cm²", "family": "thinner and thicker dipole layers between amorphous silica and largely crystalline hafnia", "design": {"dopant": "Eu", "codopant": null, "share": 50, "cations": 4}, "added_cations_1e14_per_cm2": {"Eu": 3.63}, "method": "Learned potentials made this structure. NEP89 quenched the two films, and PET-MAD relaxed them, and then, with every mass set to 25 u, melted the middle of the stack at 5000 K, held it at 3200 K for 4.5 ps, cooled it to 1400 K in 9 ps and then to 100 K, and relaxed it. r²SCAN in VASP at 420 eV (PAW, Γ point, dipole correction) then relaxed it for up to 12 steps, towards 0.12 eV/Å. Atoms tagged 0 stayed where the potentials put them, and those tagged 2 moved as one body. A threshold shift is the vacuum step of a blank, which is the same stack with a layer of HfO₂, less this stack's. The learned potential is poor for open 4f shells, so it melted Y in place of Eu, and only the DFT relaxation tells the two apart. There Eu is trivalent, with its 4f electrons held in the core, so their levels are left out of the gap. Our DFT code has no PAW file of Eu, Gd or Yb with 4f in the core, so VASP calculated these cells. The undoped ones are our DFT code's. The blank's layer has as many cations as this one. What HSE06 adds to the blank is taken from a blank with eight. No cell was tested for whether bonds still join the silica to the hafnia.", "check_against_measurements": "At this dose the method failed its check. With La, Al and Y, mean shifts from the blank were 0.165 V off, where predicting no shift gives 0.166, though the three came out in the measured order. From the stack with no layer, which wasn't the check's zero, they were 0.05 V off. The measured values were interpolated or scaled from other doses, and the other elements and quantities are unchecked at this one. No measured shift was compared for Eu.", "limits": "There is no silicon channel, gate metal or fixed charge, and the layer was put at the interface by hand. The potentials have no explicit long-range electrostatics. PET-MAD's energies favour large dipoles more than r²SCAN's do, so it probably exaggerates differences between layers. The slab's free faces can set its gap. The melt's height is fixed by an assumed volume for each oxide, which the added thickness mostly repeats.", "note": "This is one small glass. Its step scatters from glass to glass by 0.6 to 1.2 V, depending on the layer, so only the mean of many is a prediction. A state's shares are of its weight inside VASP's PAW spheres, and another division would give other shares.", "zero_of_the_shifts": "The blank only adds HfO₂ to HfO₂, which should shift nothing, yet its vacuum step lies 0.21 ± 0.05 V from that of the stack with no layer, for an unknown cause. So the zero of these shifts is unsure by about that much, and those from the blank were mostly more negative than the measured ones.", "threshold_shift_of_all_cells_V": {"mean": -0.26, "standard_error": 0.078, "cells": 127, "mean_from_the_stack_with_no_layer": -0.049}, "r2SCAN": {"vacuum_step_hafnia_less_silica_eV": -0.549, "slab_gap_eV": 4.469, "highest_filled_state_shares": {"O": 0.96, "Si": 0.01, "Hf": 0.03, "Eu": 0.01}, "lowest_empty_state_shares": {"O": 0.37, "Si": 0.11, "Hf": 0.27, "Eu": 0.25}, "threshold_shift_V": -0.839, "largest_force_left_eV_per_angstrom": 0.093, "dopants": {"Eu": {"effective_coordination_number": 5.46, "oxygen_bond_angstrom": 2.317, "share_of_its_oxygens_on_Si": 0.58, "share_of_its_oxygens_on_Hf": 0.58}}, "Si_O_Si_bridges": 41, "oxygens_on_one_Si": 14, "O_O_bonds": 0}, "structure_from_the_learned_potentials": {"cell_angstrom": [10.5, 10.5, 28.0], "elements": "O O Si O Si O O O O O Si Si O O O O O O O Si O O Si O O O O O Si O O O O Si O Si O Si O O Si O O O Si O O O Si O Si Si Si Si Si O O O O O O O O O Si Si Si Si O Si O Si O O O Hf O O O O O O O Hf Hf O O O O O Hf Hf O O O O O O Hf Hf O O Hf O Hf O O Hf Hf O Hf Hf O O Hf O Hf O O Hf O O O O O O Hf O Hf O O Hf O O O Hf O Hf Hf O O Hf Hf O O O O O Eu Eu O Eu Eu O", "tags": "1110110010000111110001001100101010111010100110110100000000110000011111112122121211122221112122111121111112211221122212222121222211221112112221121111111111", "positions_angstrom": [[5.208, 2.572, 18.053], [10.253, 4.717, 9.566], [2.5, 0.222, 9.448], [2.556, 7.418, 8.722], [7.323, 2.208, 12.204], [1.141, 1.047, 12.576], [2.048, 0.667, 7.895], [3.734, 3.728, 5.961], [1.406, 9.6, 9.854], [0.396, 8.59, 7.677], [4.088, 7.032, 8.372], [5.14, 9.681, 6.842], [4.251, 5.845, 7.284], [4.881, 10.266, 12.343], [3.269, 9.653, 14.543], [8.737, 6.069, 11.245], [0.14, 7.362, 9.894], [0.869, 5.709, 11.715], [7.866, 5.01, 7.572], [4.957, 4.532, 6.646], [5.914, 10.472, 8.044], [8.276, 10.472, 9.255], [1.022, 4.642, 8.535], [4.654, 8.32, 7.582], [6.991, 1.724, 10.702], [6.3, 9.038, 10.247], [7.579, 8.41, 7.873], [7.849, 2.363, 8.312], [2.419, 1.806, 12.034], [9.134, 9.117, 5.8], [1.905, 3.428, 11.909], [1.551, 3.405, 7.623], [7.073, 4.42, 9.896], [1.189, 8.236, 9.025], [0.475, 9.259, 15.114], [10.204, 6.0, 10.594], [6.277, 9.657, 14.423], [7.139, 3.821, 8.392], [3.574, 5.467, 11.799], [9.204, 5.132, 5.429], [2.174, 4.864, 11.218], [6.347, 9.361, 5.767], [3.873, 10.435, 6.169], [2.265, 4.87, 9.598], [2.027, 9.321, 15.556], [7.524, 7.031, 5.686], [4.583, 7.917, 11.819], [2.674, 1.474, 10.448], [2.306, 0.413, 6.311], [3.884, 9.865, 9.812], [7.704, 5.474, 6.024], [7.001, 9.549, 8.867], [0.225, 5.644, 5.817], [2.143, 3.384, 6.081], [7.676, 8.526, 6.248], [5.615, 3.677, 7.863], [6.231, 4.824, 5.617], [2.024, 1.841, 5.578], [4.878, 6.55, 9.688], [9.574, 2.05, 10.52], [0.423, 7.21, 5.361], [0.58, 5.734, 7.411], [1.295, 9.807, 5.646], [1.266, 4.502, 5.252], [0.193, 8.676, 6.086], [4.83, 6.362, 11.276], [7.516, 5.003, 11.307], [8.315, 1.544, 9.701], [6.206, 5.796, 11.893], [0.476, 2.841, 15.769], [9.976, 1.833, 15.015], [4.914, 9.44, 10.984], [9.138, 6.856, 20.913], [7.394, 8.326, 18.833], [7.388, 9.608, 22.686], [5.641, 8.32, 22.307], [3.75, 0.155, 19.088], [2.142, 4.336, 20.723], [0.271, 8.269, 18.208], [3.892, 1.926, 22.745], [0.452, 5.411, 19.06], [8.78, 0.489, 17.125], [5.662, 8.065, 16.928], [9.144, 3.077, 22.311], [0.39, 0.492, 21.212], [5.646, 4.328, 20.726], [0.394, 1.926, 22.74], [8.048, 3.755, 12.225], [0.375, 0.123, 19.132], [7.457, 5.626, 19.062], [9.139, 8.32, 22.305], [9.099, 9.614, 18.522], [3.885, 9.61, 22.681], [7.389, 7.168, 22.733], [3.948, 5.345, 19.012], [7.006, 1.464, 15.397], [2.803, 5.062, 16.631], [4.444, 6.868, 14.803], [7.39, 5.737, 21.207], [6.957, 1.48, 17.394], [7.24, 0.308, 19.1], [0.794, 3.929, 14.551], [5.331, 1.115, 14.198], [4.422, 2.217, 15.576], [1.969, 9.326, 18.694], [3.887, 7.17, 22.733], [3.89, 4.365, 22.679], [2.167, 4.437, 18.494], [3.569, 1.458, 17.314], [0.386, 9.611, 22.677], [3.888, 5.739, 21.207], [7.34, 7.016, 17.365], [3.667, 8.099, 18.467], [7.394, 1.924, 22.748], [3.89, 0.492, 21.219], [0.392, 4.367, 22.674], [4.036, 6.752, 16.81], [5.644, 9.578, 20.728], [2.141, 6.858, 20.909], [5.644, 3.074, 22.313], [2.143, 1.606, 20.925], [8.356, 1.228, 12.965], [5.64, 6.852, 20.916], [8.632, 8.395, 16.473], [2.137, 9.582, 20.723], [9.142, 4.331, 20.723], [2.143, 3.078, 22.309], [5.643, 1.603, 20.932], [5.437, 9.326, 18.582], [2.554, 2.6, 18.542], [9.141, 1.606, 20.927], [7.392, 0.489, 21.22], [0.052, 3.503, 17.214], [5.784, 5.538, 17.018], [5.344, 0.182, 17.129], [2.139, 8.322, 22.302], [1.987, 2.249, 15.991], [5.804, 4.335, 18.614], [0.389, 5.741, 21.201], [7.394, 4.364, 22.681], [9.134, 9.581, 20.726], [9.217, 4.486, 18.422], [4.785, 8.562, 13.893], [0.39, 7.171, 22.729], [5.991, 2.497, 13.012], [3.53, 1.986, 13.176], [8.984, 5.796, 16.931], [7.653, 3.23, 18.171], [0.013, 7.299, 16.322], [10.168, 2.53, 12.739], [2.299, 10.271, 16.883], [3.024, 3.673, 14.706], [8.698, 0.048, 14.991], [2.249, 7.796, 16.17]]}, "structure_after_r2SCAN": {"cell_angstrom": [10.5, 10.5, 28.0], "elements": "O O Si O Si O O O O O Si Si O O O O O O O Si O O Si O O O O O Si O O O O Si O Si O Si O O Si O O O Si O O O Si O Si Si Si Si Si O O O O O O O O O Si Si Si Si O Si O Si O O O Hf O O O O O O O Hf Hf O O O O O Hf Hf O O O O O O Hf Hf O O Hf O Hf O O Hf Hf O Hf Hf O O Hf O Hf O O Hf O O O O O O Hf O Hf O O Hf O O O Hf O Hf Hf O O Hf Hf O O O O O Eu Eu O Eu Eu O", "tags": "1110110010000111110001001100101010111010100110110100000000110000011111112122121211122221112122111121111112211221122212222121222211221112112221121111111111", "positions_angstrom": [[4.818, 2.542, 18.008], [10.256, 4.715, 9.571], [2.482, 0.224, 9.441], [2.556, 7.418, 8.722], [7.104, 2.179, 12.172], [1.002, 1.004, 12.464], [2.048, 0.667, 7.895], [3.734, 3.728, 5.961], [1.399, 9.596, 9.859], [0.396, 8.59, 7.677], [4.088, 7.032, 8.372], [5.14, 9.681, 6.842], [4.251, 5.845, 7.284], [4.708, 10.262, 12.306], [2.891, 9.644, 14.43], [8.745, 6.009, 11.294], [0.123, 7.358, 9.883], [0.884, 5.746, 11.71], [7.866, 5.01, 7.572], [4.957, 4.532, 6.646], [5.914, 10.472, 8.044], [8.266, 10.469, 9.27], [1.022, 4.642, 8.535], [4.654, 8.32, 7.582], [6.88, 1.727, 10.634], [6.261, 9.043, 10.239], [7.579, 8.41, 7.873], [7.849, 2.363, 8.312], [2.29, 1.784, 11.996], [9.134, 9.117, 5.8], [1.831, 3.43, 11.9], [1.551, 3.405, 7.623], [7.062, 4.445, 9.883], [1.189, 8.236, 9.025], [0.092, 9.239, 15.009], [10.199, 5.997, 10.6], [5.916, 9.626, 14.447], [7.139, 3.821, 8.392], [3.566, 5.429, 11.787], [9.204, 5.132, 5.429], [2.154, 4.852, 11.214], [6.347, 9.361, 5.767], [3.873, 10.435, 6.169], [2.263, 4.868, 9.593], [1.647, 9.333, 15.452], [7.524, 7.031, 5.686], [4.49, 7.91, 11.777], [2.636, 1.485, 10.424], [2.306, 0.413, 6.311], [3.868, 9.868, 9.753], [7.704, 5.474, 6.024], [7.001, 9.549, 8.867], [0.225, 5.644, 5.817], [2.143, 3.384, 6.081], [7.676, 8.526, 6.248], [5.615, 3.677, 7.863], [6.231, 4.824, 5.617], [2.024, 1.841, 5.578], [4.87, 6.53, 9.682], [9.491, 2.091, 10.511], [0.423, 7.21, 5.361], [0.58, 5.734, 7.411], [1.295, 9.807, 5.646], [1.266, 4.502, 5.252], [0.193, 8.676, 6.086], [4.797, 6.359, 11.272], [7.47, 4.994, 11.315], [8.253, 1.544, 9.703], [6.187, 5.836, 11.891], [0.165, 2.855, 15.727], [9.703, 1.792, 15.006], [4.857, 9.438, 10.959], [8.665, 6.835, 20.794], [6.968, 8.304, 18.751], [6.915, 9.588, 22.567], [5.168, 8.299, 22.187], [3.313, 0.159, 18.973], [1.67, 4.315, 20.604], [-0.128, 8.273, 18.115], [3.419, 1.905, 22.626], [-0.02, 5.431, 18.957], [8.36, 0.46, 17.092], [5.232, 8.057, 16.876], [8.672, 3.056, 22.192], [-0.083, 0.471, 21.093], [5.173, 4.307, 20.607], [-0.079, 1.905, 22.62], [7.858, 3.713, 12.238], [-0.078, 0.114, 19.026], [6.999, 5.608, 18.959], [8.666, 8.3, 22.186], [8.679, 9.558, 18.434], [3.412, 9.589, 22.561], [6.916, 7.147, 22.614], [3.5, 5.346, 18.896], [6.695, 1.489, 15.334], [2.332, 5.126, 16.57], [4.05, 6.871, 14.741], [6.917, 5.716, 21.087], [6.553, 1.472, 17.322], [6.764, 0.284, 18.999], [0.462, 3.943, 14.5], [5.054, 1.123, 14.195], [4.126, 2.271, 15.541], [1.542, 9.36, 18.584], [3.414, 7.149, 22.613], [3.417, 4.344, 22.559], [1.7, 4.433, 18.405], [3.19, 1.48, 17.227], [-0.087, 9.59, 22.558], [3.416, 5.718, 21.087], [6.903, 7.0, 17.287], [3.227, 8.121, 18.384], [6.921, 1.903, 22.628], [3.418, 0.471, 21.099], [-0.081, 4.346, 22.555], [3.605, 6.767, 16.782], [5.171, 9.558, 20.609], [1.668, 6.837, 20.789], [5.172, 3.053, 22.194], [1.67, 1.585, 20.805], [8.117, 1.17, 12.91], [5.167, 6.831, 20.797], [8.235, 8.355, 16.431], [1.665, 9.561, 20.603], [8.669, 4.31, 20.604], [1.67, 3.057, 22.19], [5.17, 1.582, 20.812], [5.015, 9.343, 18.482], [2.186, 2.627, 18.447], [8.668, 1.586, 20.808], [6.919, 0.468, 21.1], [-0.283, 3.532, 17.164], [5.335, 5.527, 16.922], [4.939, 0.182, 17.007], [1.666, 8.301, 22.183], [1.688, 2.297, 15.914], [5.359, 4.327, 18.512], [-0.084, 5.72, 21.082], [6.922, 4.344, 22.562], [8.661, 9.56, 20.607], [8.773, 4.473, 18.326], [4.432, 8.563, 13.861], [-0.082, 7.15, 22.609], [5.75, 2.444, 12.936], [3.336, 1.945, 13.184], [8.505, 5.742, 16.833], [7.227, 3.237, 18.039], [-0.353, 7.2, 16.224], [9.985, 2.489, 12.743], [1.894, 10.3, 16.769], [2.768, 3.784, 14.632], [8.377, -0.047, 14.936], [1.886, 7.821, 16.084]]}, "run_times": ["melt and quench of 2 cells with the learned potential PET-MAD, 64 runs (154 atoms): 1,886 to 5,614 s each on 4 vCPUs (AMD EPYC, Intel Xeon).", "r²SCAN relaxation in VASP, 127 runs (154 atoms): 874 to 3,984 s each on 16 vCPUs (AMD EPYC, Intel Xeon).", "HSE06 single point in VASP, 4 runs (154 atoms): 1,485 to 1,872 s each on 16 vCPUs (AMD EPYC, Intel Xeon)."]}